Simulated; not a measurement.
{"formula": "CaMn7O12", "space_group": "Im-3", "property": "phonon spectrum", "method": {"name": "harmonic phonons by finite displacements in r²SCAN+U", "program": "The DFT code for the forces and phonopy 4.13 for the interpolation, with our own scripts for the force constants and sums", "known_error": "In our tests on crystals that r²SCAN makes magnetic metals, the highest optical frequency at Γ, without any longitudinal shift, was typically 4% from the measured one and at worst 19% (12 crystals), but it gave a stable ferromagnet (hcp Co) a large imaginary mode in two programs."}, "notes": ["The force constants are from frozen waves at 3 distinct wavevectors, on a superlattice that is at least 12 Å across.", "The electrons are smeared by 0.15 eV, which weakens any anomaly that comes from the Fermi surface.", "The sums over the modes are given whether or not the crystal survives to each temperature, and leave out anharmonicity, thermal expansion, the electrons' part and the spins' part.", "The k-points can move a metal's low modes far: in our tests a denser mesh raised one by half in one metal, and made a large imaginary one real in another.", "An instability that the Fermi surface causes between the calculated wavevectors could be missed, as could a weak one to a uniform strain.", "The Debye temperature is that of a Debye spectrum with the same mean frequency, and can lie far from the usual one, which rests on the sound waves.", "The dispersion's lines are in the reciprocal axes of the conventional cell, and run from Γ up to the wave that doubles the primitive cell. A point with * is interpolated, which is least sure for the lowest branches, and can make a real mode imaginary.", "The remaining notes are on the crystal's structure and ground state.", "r²SCAN+U can choose the wrong magnetic order, or give one to a crystal that really has none."], "caution": "Some of these results are doubtful; see the notes after them.", "values": {"has_imaginary_modes": false, "highest_frequency_cm-1": 592, "optical_frequencies_at_gamma_cm-1": [102, 102, 102, 140, 140, 140, 185, 185, 185, 186, 186, 186, 225, 227, 227, 244, 244, 244, 302, 302, 302, 304, 304, 319, 319, 319, 323, 323, 323, 347, 347, 347, 404, 404, 404, 428, 428, 428, 430, 493, 493, 493, 506, 506, 506, 509, 515, 539, 539, 549, 549, 549, 580, 580, 592, 592, 592], "frequencies_at_zone_boundary_cm-1": {"N": [79, 80, 98, 120, 135, 135, 145, 146, 153, 159, 164, 168, 172, 185, 192, 225, 231, 239, 254, 261, 266, 280, 283, 287, 289, 301, 321, 332, 341, 351, 353, 363, 372, 380, 380, 389, 391, 416, 421, 421, 424, 439, 443, 444, 459, 466, 488, 497, 503, 520, 524, 533, 540, 554, 560, 565, 566, 575, 582, 585], "H": [91, 91, 91, 113, 113, 113, 155, 155, 155, 186, 186, 186, 196, 196, 196, 208, 208, 208, 284, 284, 284, 286, 286, 286, 290, 318, 318, 347, 347, 347, 349, 349, 349, 356, 356, 373, 382, 382, 386, 386, 386, 466, 474, 474, 474, 524, 524, 524, 532, 532, 532, 556, 556, 556, 561, 561, 561, 561, 590, 590]}, "dispersion_cm-1": {"(ζ, 0, 0)": {"ζ = 0": [0, 0, 0, 102, 102, 102, 140, 140, 140, 185, 185, 185, 186, 186, 186, 225, 227, 227, 244, 244, 244, 302, 302, 302, 304, 304, 319, 319, 319, 323, 323, 323, 347, 347, 347, 404, 404, 404, 428, 428, 428, 430, 493, 493, 493, 506, 506, 506, 509, 515, 539, 539, 549, 549, 549, 580, 580, 592, 592, 592], "ζ = 1/2*": [81, 85, 102, 105, 109, 145, 147, 148, 149, 158, 164, 173, 177, 182, 185, 211, 226, 230, 262, 267, 275, 282, 284, 291, 304, 310, 316, 341, 343, 343, 349, 350, 353, 355, 369, 369, 394, 407, 408, 427, 430, 435, 443, 466, 482, 490, 499, 510, 511, 522, 531, 543, 552, 553, 553, 565, 575, 580, 581, 590], "ζ = 1": [91, 91, 91, 113, 113, 113, 155, 155, 155, 186, 186, 186, 196, 196, 196, 208, 208, 208, 284, 284, 284, 286, 286, 286, 290, 318, 318, 347, 347, 347, 349, 349, 349, 356, 356, 373, 382, 382, 386, 386, 386, 466, 474, 474, 474, 524, 524, 524, 532, 532, 532, 556, 556, 556, 561, 561, 561, 561, 590, 590]}, "(ζ, ζ, 0)": {"ζ = 0": [0, 0, 0, 102, 102, 102, 140, 140, 140, 185, 185, 185, 186, 186, 186, 225, 227, 227, 244, 244, 244, 302, 302, 302, 304, 304, 319, 319, 319, 323, 323, 323, 347, 347, 347, 404, 404, 404, 428, 428, 428, 430, 493, 493, 493, 506, 506, 506, 509, 515, 539, 539, 549, 549, 549, 580, 580, 592, 592, 592], "ζ = 1/4*": [47, 62, 94, 103, 116, 120, 140, 143, 153, 165, 175, 175, 177, 179, 190, 228, 232, 235, 249, 259, 262, 270, 270, 289, 304, 308, 313, 330, 331, 343, 349, 351, 358, 372, 376, 389, 392, 394, 407, 414, 417, 442, 481, 485, 489, 496, 502, 505, 507, 515, 518, 539, 545, 550, 554, 568, 579, 581, 585, 585], "ζ = 1/2": [79, 80, 98, 120, 135, 135, 145, 146, 153, 159, 164, 168, 172, 185, 192, 225, 231, 239, 254, 261, 266, 280, 283, 287, 289, 301, 321, 332, 341, 351, 353, 363, 372, 380, 380, 389, 391, 416, 421, 421, 424, 439, 443, 444, 459, 466, 488, 497, 503, 520, 524, 533, 540, 554, 560, 565, 566, 575, 582, 585]}, "(ζ, ζ, ζ)": {"ζ = 0": [0, 0, 0, 102, 102, 102, 140, 140, 140, 185, 185, 185, 186, 186, 186, 225, 227, 227, 244, 244, 244, 302, 302, 302, 304, 304, 319, 319, 319, 323, 323, 323, 347, 347, 347, 404, 404, 404, 428, 428, 428, 430, 493, 493, 493, 506, 506, 506, 509, 515, 539, 539, 549, 549, 549, 580, 580, 592, 592, 592], "ζ = 1/2*": [94, 94, 94, 126, 126, 140, 140, 140, 158, 158, 158, 175, 175, 175, 202, 231, 238, 238, 238, 259, 259, 259, 277, 277, 322, 322, 322, 346, 346, 346, 364, 364, 380, 380, 380, 419, 419, 419, 422, 423, 423, 436, 436, 436, 441, 459, 459, 459, 501, 501, 501, 546, 550, 550, 550, 561, 561, 578, 578, 578], "ζ = 1": [91, 91, 91, 113, 113, 113, 155, 155, 155, 186, 186, 186, 196, 196, 196, 208, 208, 208, 284, 284, 284, 286, 286, 286, 290, 318, 318, 347, 347, 347, 349, 349, 349, 356, 356, 373, 382, 382, 386, 386, 386, 466, 474, 474, 474, 524, 524, 524, 532, 532, 532, 556, 556, 556, 561, 561, 561, 561, 590, 590]}}, "density_of_states": {"bin_width_cm-1": 40, "percent_of_modes": [0, 1, 6, 9, 9, 5, 8, 7, 9, 10, 6, 6, 9, 9, 8]}, "mean_frequency_cm-1": 343, "mean_frequency_by_element_cm-1": {"Ca": 164, "Mn": 277, "O": 396}, "debye_temperature_of_the_mean_frequency_K": 657, "widest_gap_cm-1": 0, "zero_point_energy_meV_per_atom": 63.7, "vibrational_free_energy_meV_per_atom": {"50 K": 64, "100 K": 62, "200 K": 55, "298 K": 39, "600 K": -45, "1000 K": -213}, "vibrational_entropy_J_per_K_mol_atoms": {"50 K": 0.8, "100 K": 3.8, "200 K": 11.6, "298 K": 18.6, "600 K": 33.8, "1000 K": 46.1}, "isochoric_heat_capacity_J_per_K_mol_atoms": {"50 K": 2.2, "100 K": 7.1, "200 K": 15.4, "298 K": 19.5, "600 K": 23.4, "1000 K": 24.4}, "isochoric_specific_heat_at_298_K_J_per_g_K": 0.634, "mean_on_site_force_constant_N_per_m": {"Ca": 71, "Mn": 307, "O": 166}, "rms_displacement_along_one_axis_at_298_K_Å": {"Ca": 0.094, "Mn": 0.071, "O": 0.083}, "rms_displacement_along_one_axis_at_0_K_Å": {"Ca": 0.053, "Mn": 0.039, "O": 0.057}}, "structure": {"cell": {"a": 7.388}, "sites": [["Ca", "2a", 0, 0, 0], ["Mn", "6b", 0, 0.5, 0.5], ["Mn", "8c", 0.25, 0.25, 0.25], ["O", "24g", 0, 0.1783, 0.309]], "relaxed_in": "r²SCAN+U (U = 1.7 eV on Mn)", "starting_structure": "a calculated one from the Materials Project"}, "ground_state": {"method": "r²SCAN+U", "program": "dft", "energy_above_hull_meV_per_atom": 0, "magnetic_order": "ferromagnetic", "kind_of_order_is_decided_in_this_method": false}, "notes_on_the_results": {"notes": ["The zone's boundary is listed only where a wave doubles the cell. The softest mode there has 72% of its kinetic energy on Mn, 14% on O and 14% on Ca, and moves the atoms mostly across the wavevector. Mn moves furthest.", "The spectrum has no gap wider than 6 cm⁻¹.", "It's calculated as a metal, without LO–TO splitting, so if the real crystal has a gap, the top of each band of modes may be too low.", "The forces are those of its calculated ferromagnetic order at 0 K.", "The remaining notes are on the crystal's structure and ground state.", "The Mn ions lie on a symmetry axis and, by a rough count from the net moment, may have their d level partly filled, and no run started from a Jahn–Teller distortion that alternates from ion to ion. So r²SCAN+U could have missed a gap that needs such a distortion, or an order of the orbitals or charges.", "The ground state's Fermi level lies about 1.0 eV above a gap of about 0.5 eV, with 3 electrons between them for every 20 atoms.", "The crystal comes out as a metal with its U, which suits insulators: a U favours moments, and an order of charges or orbitals that would open a gap can be missed."]}, "run_times": {"this_property": ["r²SCAN+U single point, 30 runs (spin-polarised): from 15 s (20 atoms, 8×8×8 k-mesh) to 6.1 min (40 atoms, 256 k-points) on 16 vCPUs (AMD EPYC), summing to 2.0 h.", "phonopy, phonon spectrum and thermal properties from given force constants (20 atoms): 2 s on 4 vCPUs (AMD EPYC).", "phonopy, phonon density of states from given force constants (20 atoms): 2 s on 4 vCPUs (AMD EPYC).", "phonopy, phonon dispersion from given force constants (20 atoms): 2 s on 4 vCPUs (AMD EPYC).", "Together these used 31 vCPU-hours."]}}